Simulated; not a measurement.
{"formula": "Y2FeGe2", "space_group": "C2/m", "property": "relaxed structure and formation energy", "method": {"name": "r²SCAN", "program": "dft", "known_error": "On magnetic metals in our tests, it missed measured formation enthalpies by 0.08 eV per atom and volumes by 2% on average. Its competing phases and elements may have used any of our builds. Put on one zero, their energies agreed within 0.13 meV per atom in nine of ten, but about one magnetic run in fifty ended in another state."}, "notes": ["A learned potential took the relaxation's first steps, and DFT finished it. No distortion of lower symmetry was looked for, except any that an order of spins or orbitals brings, so the crystal may be unstable against one.", "The hull is built from a list of measured and predicted phases of these elements, in the same method. Most of those were relaxed by a learned potential and then loosely by DFT, which in a few left the potential's cell as it was.", "In our tests the cohesive energies of 22 transition metals missed by 0.4 eV per atom on average, and a compound carries its elements' errors in proportion.", "The states at the Fermi level are averaged over about 0.1 eV.", "A label such as Y1 counts that element's sites, in the structure's order.", "The formation energy is relative to hcp Y (ferromagnetic in r²SCAN, unlike the real metal; the moments lower that metal by about 40 meV per Y atom), ferromagnetic bcc Fe and diamond Ge.", "Our list of phases has no other structure of this formula, so none was compared.", "r²SCAN puts the magnetic metals Cr, Fe and Co too low in energy beside many of their compounds, so one that has been made can seem unstable, most of all where that element is among its competing phases. In our tests, the formation energies of CoSb, Co₂P, Zr₂Co, HfCo₂, FeGe, FeSi and Cr₃Si lay about 0.1 to 0.2 eV per atom above measured ones, but those of Pt's alloys with Cr or Fe (CrPt₃, FePt, FePt₃ and Fe₃Pt) lay about as far below.", "r²SCAN can give a metal moments that are too large, or that the real one lacks, and can choose the wrong order."], "caution": "Some of these results are doubtful; see the notes after them.", "structure": {"cell": {"a": 10.72, "b": 4.22, "c": 10.243, "beta": 118.34}, "sites": [["Y", "4i", 0.0021, 0, 0.3295], ["Y", "4i", 0.1862, 0, 0.1067], ["Fe", "4i", 0.2777, 0, 0.6353], ["Ge", "4i", 0.3477, 0, 0.4312], ["Ge", "4i", 0.4873, 0, 0.1232]], "relaxed_in": "r²SCAN", "before_relaxation": {"source": "a calculated one from the Open Quantum Materials Database", "space_group": "C2/m", "cell": {"a": 10.591, "b": 4.213, "c": 10.23, "beta": 118.22}, "sites": [["Y", "4i", 0.0039, 0, 0.3309], ["Y", "4i", 0.1878, 0, 0.1105], ["Fe", "4i", 0.2769, 0, 0.6402], ["Ge", "4i", 0.3465, 0, 0.4348], ["Ge", "4i", 0.4895, 0, 0.125]]}}, "values": {"formation_energy_eV_per_atom": -0.725, "energy_above_hull_meV_per_atom": 56, "cohesive_energy_eV_per_atom": 4.86, "band_gap_eV": 0.0, "states_at_fermi_level_per_eV_per_atom": 0.48, "unenhanced_sommerfeld_coefficient_mJ_per_K2_per_mol_of_atoms": 1.14, "density_g_per_cm3": 6.17, "volume_Å3_per_atom": 20.39, "magnetic_order": "antiferromagnetic", "kind_of_order_is_decided_in_this_method": true, "net_moment_μB_per_formula_unit": 0.0, "dimensions_of_bonding": 3, "is_polar": false, "nearest_neighbours_Å": {"Fe–Ge": 2.42, "Y–Ge": 2.93}, "neighbours": {"Y1": "7 Ge at 2.94 to 3.34 Å, 4 Fe (2 at 3.06, 1 at 3.12 and 1 at 3.19 Å) and 4 Y (1 at 3.51, 1 at 3.66 and 2 at 3.71 Å)", "Y2": "6 Ge at 2.93 to 3.15 Å, 2 Fe at 3.26 Å and 6 Y at 3.53 to 3.73 Å", "Fe": "4 Ge (2 at 2.42, 1 at 2.54 and 1 at 2.56 Å) and 6 Y at 3.06 to 3.26 Å", "Ge1": "3 Fe (2 at 2.42 and 1 at 2.54 Å), 1 Ge at 2.88 Å and 6 Y at 2.93 to 3.34 Å", "Ge2": "1 Fe at 2.56 Å, 1 Ge at 2.66 Å and 7 Y at 2.94 to 3.15 Å"}, "shortest_distances_of_other_pairs_Å": {"Fe–Fe": 3.31}, "lowest_mixture_of_other_formulas": [{"formula": "YGe", "space_group": "Cmcm", "share_of_atoms": 0.8, "formation_energy_eV_per_atom": -0.977, "structure_is_from": "the Materials Project"}, {"formula": "Fe", "share_of_atoms": 0.2}], "energy_above_that_mixture_meV_per_atom": 56}, "notes_on_the_results": {"notes": ["The relaxed crystal is itself among the listed phases, one built by analogy with a form of Y₂RuGe₂.", "In its magnetic order, a distortion shifts atoms by up to 0.04 Å, which is averaged out in the structure that is given."]}, "run_times": {"relaxation_and_ground_state": ["The learned potential PET-OMat, first guess at the structure, which DFT may not use (10 atoms): 10 s on 4 vCPUs (AMD EPYC).", "r²SCAN single point, 2 runs (10 atoms): 15 s (196 k-points, light settings) and 20 s (64 k-points, spin-polarised) on 4 vCPUs (AMD EPYC).", "r²SCAN single point, 19 runs (spin-polarised): from 11 s (10 atoms, 196 k-points, light settings) to 1.7 min (20 atoms, 240 k-points) on 16 vCPUs (AMD EPYC), summing to 8.9 min.", "r²SCAN relaxation, 2 runs (spin-polarised): 31 s (10 atoms, 240 k-points, 7 steps) and 67 s (20 atoms, 112 k-points, 6 steps) on 16 vCPUs (AMD EPYC).", "r²SCAN single point with band energies (20 atoms, 240 k-points, bands at 322 k-points, spin-polarised): 2.7 min on 16 vCPUs (AMD EPYC).", "Together these used 3.6 vCPU-hours."]}}